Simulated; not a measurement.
{"material": "ZrO2 with Sr on 3.12% of the cation sites and compensating vacancies on 1.56% of the O sites, as a (111) film at -3% biaxial strain", "series": ["Fluorite oxides with 1 Sr on cation sites and 1 anion vacancy, in a cell of 32 formula units, as a (111) film at -3% strain: the host changes", "ZrO2 with 1 Sr on cation sites and 1 anion vacancy, in a cell of 32 formula units, as a (111) film: the strain changes", "ZrO2 with 1 X on cation sites and 1 anion vacancy, in a cell of 32 formula units, as a (111) film at -3% strain: the element X changes"], "method": "Plane-wave PAW DFT in our DFT code, with static nuclei, in a neutral periodic cell of 32 formula units, Zr31SrO63. Structures were searched with the learned potential PET-MAD, which also proposed the steps, and relaxed on r²SCAN+rVV10's forces at the k-point (¼, ¼, ¼). Values in r²SCAN, PBEsol and LDA are each relaxed again in that functional, on its own lattice, and HSE06's are single points on the r²SCAN+rVV10 structures. Energies, gaps and charges are taken on four k-points that include Γ, after a search for lower electronic states, which also tries spin in the main method, and in the others if the gap is narrow. A gap is between the last filled and the first empty level there, a defect's included. The smooth cutoff is centred at 570 eV, or 510 eV in HSE06. The film is a bulk cell with no surfaces, whose plane is held at this strain from the same composition's stress-free polar phase (positive is tensile). It can stretch and shear out of that plane. The polar phase's long axis is a, its polar and spacer layers alternate along b, and its polar axis is c. Space groups are those of the pure oxides. Each phase was tested for a plateau by relaxing its atoms further, towards 0.001 eV/Å, and then its cell if they moved, and any fall of over 0.5 meV per formula unit was kept. The cations are in one fixed quasi-random arrangement. Coordinations are Hoppe's effective ones, with their weighted bond lengths. PET-MAD tried each compensating vacancy or guest anion on each site in turn, separately in each stress-free phase. The search for the tetragonal phase leans against forms in which Hf and Zr lose their eighth bond, and of two searches for a sevenfold phase, one that keeps it whole is preferred to one that half collapses. Each rival phase is clamped to the same plane, in the lowest of the orientations that fit it best. The polar phase has the film's named orientation, and is listed again in its own lowest one, which is the fair match for its rivals. Lattices are in the first one's axes. The orientations that are tried follow the pure phase's shape and symmetry, so with dopants or vacancies an untried one can lie lower. The other methods keep the main one's orientations, which needn't be their lowest, as the functionals differ in how far they favour a denser one. A phase that wasn't found may last in an orientation that fits less well. Two cells' levels are lined up by the mean electrostatic potential at their O atoms. There is no vibrational, surface or interface energy.", "known_errors": ["The checks against measurements give mean differences, for r²SCAN+rVV10 unless another method is named. Our marks were set beforehand. A value's is in brackets, and changes between compositions or stresses have to be within 50% of their size, with 80% going the right way.", "The polar phase's lattice constants, against measured ones of HfO2 with Ce, Y or Zr and of ZrO2: 0.6% off on 16 values (mark 1%). This met our marks.", "The HSE06 gap, against a film of Hf0.5Zr0.5O2: 6% too high on 1 value (mark 10%). This met our marks.", "The tetragonal phase's energy over the monoclinic's at 0 K, against the heats of that change in hot HfO2 and ZrO2: 28% too high on 2 values (mark 30%); the change is 98% off. This missed our marks.", "Whether the dopants with which one lab found a high remanent polarisation (Y, La, Sr, Ba, Nd, Sm and Er) favour polar over monoclinic HfO2, at 6.25%, more than those with a low one (Al, Ga, In, Mg, Co and Ni): 42 of 42 pairs go the right way. This met our marks. The order within either group wasn't tested.", "Which way HfO2's phases move with more Y, Sr, Ba, Mg or Ce, against experiment: 5 of 6 go the right way. This met our marks. The wrong one is Mg's.", "Other dopants weren't checked, nor the effects of vacancies or strain.", "VASP's r²SCAN+rVV10 differs by 6% on 23 energies (of 36 meV per formula unit on average).", "In undoped crystals, on 33 energies (of 47 meV per formula unit on average), the differences from the RPA are 6% for r²SCAN+rVV10, 33% for r²SCAN, 13% for PBEsol, 35% for LDA and 50% for HSE06.", "A doped cell's stress-free phases are searched twice, the second time harder. So a lower form may remain.", "Another quasi-random arrangement of the dopants changed 84 energies between phases by 24% on average, and 28 meV per formula unit at most."], "doubts": ["Some of these results are doubtful; see the notes after them."], "lowest_of_these": {"note": "In r²SCAN+rVV10 a cell that isn't counted as its phase lies lower still: the monoclinic start's end."}, "phases": {"polar orthorhombic (Pca2₁)": {"search": "PET-MAD relaxed 17 starts, of which 17 kept this phase, and r²SCAN+rVV10 refined 1.", "lowest_sites_found": [{"what": "anion vacancy", "bonded_sites": ["Sr", "Zr", "Zr"], "nearest_dopant_A": 2.1}]}, "monoclinic (P2₁/c)": {"search": "PET-MAD relaxed 2 starts, of which 0 kept this phase, and r²SCAN+rVV10 refined 1.", "not_found": "In r²SCAN+rVV10 it relaxed to a structure nearer to the tetragonal phase. It ended 0.34 Å rms from the pure tetragonal phase, with 1 atom over 0.7 Å from its sites, and 41% of the way to the monoclinic phase. That end lies at -44.6 meV per formula unit from the polar phase."}, "antipolar orthorhombic (Pbca)": {"search": "PET-MAD relaxed 19 starts, of which 19 kept this phase, and r²SCAN+rVV10 refined 2.", "lowest_sites_found": [{"what": "anion vacancy", "bonded_sites": ["Sr", "Zr", "Zr"], "nearest_dopant_A": 2.0}]}, "tetragonal (P4₂/nmc)": {"search": "PET-MAD relaxed 19 starts, of which 19 kept this phase, and r²SCAN+rVV10 refined 4.", "lowest_sites_found": [{"what": "anion vacancy", "bonded_sites": ["Sr", "Zr", "Zr"], "nearest_dopant_A": 2.0}]}, "best-oriented polar": {"search": "PET-MAD relaxed 21 starts, of which 19 kept this phase, and r²SCAN+rVV10 refined 2."}, "non-polar orthorhombic (Pbcn)": {"not_found": "It wasn't found without stress, so it wasn't tried as a film."}}, "notes_on_the_results": {"doubts": ["The cell that is listed as tetragonal is so only on average. It has distorted with the cell's own period, and only 29% of the Hf and Zr that could have eight bonds keep them. An undistorted tetragonal phase would lie higher."]}, "run_times": ["one phase's search with PET-MAD, and its r²SCAN+rVV10 relaxations in our DFT code, 5 runs (95 atoms): 446 to 1,224 s each on 4 vCPUs (AMD EPYC).", "one phase's search with PET-MAD, and its r²SCAN+rVV10 relaxations in our DFT code, 5 runs (95 atoms): 501 to 1,736 s each on 8 vCPUs (AMD EPYC, Intel Xeon).", "tighter r²SCAN+rVV10 relaxations of the phases in our DFT code, 5 runs (95 atoms): 86 to 136 s each on 8 vCPUs (AMD EPYC, Intel Xeon).", "one phase's r²SCAN+rVV10 relaxations in our DFT code as a clamped film, with starts and steps from PET-MAD, 5 runs (95 atoms): 227 to 621 s each on 8 vCPUs (AMD EPYC, Intel Xeon).", "r²SCAN+rVV10 single points in our DFT code, with a search for lower electronic states and Bader charges (95 atoms): 2,160 s on 8 vCPUs (Intel Xeon).", "the phases, bands and saddle relaxed again in r²SCAN, in our DFT code, with steps from PET-MAD (95 atoms): 822 s on 8 vCPUs (AMD EPYC).", "tighter r²SCAN relaxations of the phases in our DFT code (95 atoms): 342 s on 8 vCPUs (Intel Xeon).", "r²SCAN single points in our DFT code, with a search for lower electronic states (95 atoms): 831 s on 8 vCPUs (Intel Xeon).", "the phases, bands and saddle relaxed again in PBEsol, in our DFT code, with steps from PET-MAD (95 atoms): 853 s on 8 vCPUs (Intel Xeon).", "tighter PBEsol relaxations of the phases in our DFT code (95 atoms): 392 s on 8 vCPUs (Intel Xeon).", "PBEsol single points in our DFT code, with a search for lower electronic states (95 atoms): 149 s on 8 vCPUs (AMD EPYC).", "the phases, bands and saddle relaxed again in LDA, in our DFT code, with steps from PET-MAD (95 atoms): 2,498 s on 8 vCPUs (Intel Xeon).", "tighter LDA relaxations of the phases in our DFT code (95 atoms): 151 s on 8 vCPUs (AMD EPYC).", "LDA single points in our DFT code, with a search for lower electronic states (95 atoms): 192 s on 8 vCPUs (Intel Xeon).", "HSE06 single points in our DFT code, with a search for lower electronic states (95 atoms): 1,667 s on 16 vCPUs (Intel Xeon).", "HSE06 single points in our DFT code, with a search for lower electronic states (95 atoms): 24 s on one H100."]}